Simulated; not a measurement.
{"formula": "Lu2Si2O7", "space_group": "P2_1/c", "property": "Seebeck coefficient against doping and temperature", "of": {"carriers": "electrons"}, "method": {"name": "Boltzmann equation at a constant relaxation time, on HSE06's bands with spin–orbit coupling, as our own script fitted them to its levels and r²SCAN's", "program": "The DFT code and BoltzTraP2 26.3.1", "known_error": "In our only tests with gaps over 1 eV in r²SCAN, on three oxides and TiCoSb, whose gaps reach 2.2 eV, it fell short of all 14 measured coefficients, typically by a third."}, "notes": ["BoltzTraP2 interpolated the bands from 153 k-points that symmetry leaves distinct, and misses further points near the edges by about 1 meV.", "Each mass is that of one parabolic band with as many electrons and the same conductivity or Seebeck coefficient.", "The values without an axis are for grains of all orientations side by side. In so low a symmetry the axes are the conductivity's principal ones, which are found anew at each doping and temperature.", "While one sign of carrier conducts, the coefficient depends on how the relaxation time changes with energy, and not on its length. The second set of values has scattering in proportion to the density of states, which in doped crystals missed measurements by more, nearly always falling short, and sometimes had the wrong sign.", "The highest power factor is sought among the dopings of 10¹⁷ to 10²¹ per cm³ that give the coefficient the carriers' own sign, and leave the Fermi level within 0.5 eV of the gap.", "Doping only moves the Fermi level in the static crystal's bands, which is crude at 10²¹ per cm³. Phonon drag and polarons are left out, and whether the crystal can be so doped or so heated isn't calculated.", "The remaining notes are on the crystal's structure and ground state.", "The gap in r²SCAN is typically 20 to 30% too narrow, by our tests."], "caution": "Some of these results are doubtful; see the notes after them.", "values": {"net_doping_per_cm3": [1e+18, 1e+19, 1e+20, 1e+21], "seebeck_coefficient_microvolt_per_K": {"300 K": [-392, -203, -63, null], "600 K": [-483, -288, -117, null], "900 K": [-537, -340, -158, null]}, "seebeck_coefficient_with_scattering_by_density_of_states_microvolt_per_K": {"300 K": [-343, -160, -39, null], "600 K": [-433, -240, -81, null], "900 K": [-486, -290, -115, null]}, "seebeck_coefficient_by_axis_microvolt_per_K": {"best conducting": {"300 K": [-392, -203, -64, null], "600 K": [-483, -288, -117, null], "900 K": [-537, -340, -159, null]}, "second": {"300 K": [-392, -203, -62, null], "600 K": [-483, -288, -118, null], "900 K": [-538, -341, -160, null]}, "third": {"300 K": [-392, -203, -64, null], "600 K": [-483, -288, -117, null], "900 K": [-536, -340, -157, null]}}, "conductivity_over_relaxation_time_1e18_per_ohm_m_s": {"300 K": [0.061, 0.6, 5.7, null], "600 K": [0.059, 0.58, 5.6, null], "900 K": [0.057, 0.57, 5.5, null]}, "conductivity_over_relaxation_time_by_axis_1e18_per_ohm_m_s": {"best conducting": {"300 K": [0.061, 0.61, 5.8, null], "600 K": [0.059, 0.59, 5.7, null], "900 K": [0.058, 0.57, 5.6, null]}, "second": {"300 K": [0.061, 0.61, 5.7, null], "600 K": [0.059, 0.59, 5.6, null], "900 K": [0.057, 0.57, 5.6, null]}, "third": {"300 K": [0.059, 0.59, 5.6, null], "600 K": [0.058, 0.57, 5.5, null], "900 K": [0.056, 0.56, 5.4, null]}}, "fermi_level_above_the_conduction_band_bottom_eV": {"300 K": [-0.05, 0.02, 0.16, null], "600 K": [-0.16, -0.03, 0.15, null], "900 K": [-0.29, -0.11, 0.12, null]}, "conductivity_mass_in_electron_masses": {"300 K": [0.46, 0.47, 0.49, null], "600 K": [0.48, 0.48, 0.5, null], "900 K": [0.49, 0.5, 0.51, null]}, "seebeck_mass_in_electron_masses": {"300 K": [0.46, 0.46, 0.46, null], "600 K": [0.46, 0.46, 0.47, null], "900 K": [0.47, 0.47, 0.48, null]}, "highest_power_factor_over_relaxation_time_1e10_W_per_m_K2_s": {"300 K": 2.8, "600 K": 7.8, "900 K": 14}, "doping_at_that_power_factor_per_cm3": {"300 K": 3e+19, "600 K": 8e+19, "900 K": 1e+20}, "seebeck_coefficient_at_that_power_factor_microvolt_per_K": {"300 K": -131, "600 K": -132, "900 K": -135}, "gap_of_these_bands_eV": 6.69}, "structure": {"cell": {"a": 4.703, "b": 10.629, "c": 5.492, "beta": 96.25}, "sites": [["Lu", "4e", 0.3912, 0.1512, 0.5925], ["Si", "4e", 0.1396, 0.613, 0.3534], ["O", "2a", 0, 0, 0], ["O", "4e", 0.1198, 0.2045, 0.2567], ["O", "4e", 0.2958, 0.5504, 0.1301], ["O", "4e", 0.3779, 0.684, 0.5412]], "relaxed_in": "r²SCAN", "starting_structure": "a calculated one from the Open Quantum Materials Database"}, "ground_state": {"method": "r²SCAN", "program": "dft", "energy_above_hull_meV_per_atom": 0, "magnetic_order": "none"}, "notes_on_the_results": {"notes": ["The bands are r²SCAN's, corrected by a fit to HSE06's own levels at 52 k-points. Near the edges the fit misses a point that is left out of it by about 17 meV, on average.", "The bands have a gap of 6.69 eV, against a gap of 5.40 eV in r²SCAN with spin–orbit coupling.", "Within 0.3 eV of their bottom, the conduction bands have minima at Γ (one valley). Near the valence band's top the fit misses one of HSE06's own levels by 47 meV.", "A null Seebeck coefficient at one doping is where the Fermi level would lie over 0.5 eV beyond the gap, which wasn't calculated."]}, "run_times": {"this_property": ["r²SCAN+SOC single point with band energies, 5 runs (22 atoms, 40 k-points): from 12 s (bands at 10 k-points) to 48 s (bands at 44 k-points) on 16 vCPUs (AMD EPYC), summing to 2.9 min.", "Gaussian-process model of a hybrid's correction to the bands, 4 runs: 1 to 2 s each on 4 vCPUs (AMD EPYC), summing to 5 s.", "HSE06+SOC single point with band energies, 6 runs (22 atoms, 18 k-points, light settings): from 63 s (bands at 9 k-points) to 1.9 min (bands at 6 k-points) on 32 vCPUs (AMD EPYC), summing to 8.2 min.", "BoltzTraP2, band interpolation and Boltzmann transport (22 atoms, 18 bands, 153 irreducible k-points): 5 s on 4 vCPUs (AMD EPYC).", "BoltzTraP2, band interpolation and search for valleys (22 atoms, 18 bands, 153 irreducible k-points): 3 s on 4 vCPUs (AMD EPYC).", "Together these used 5.2 vCPU-hours."]}}